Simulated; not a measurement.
{"formula": "Ca2Au2Al6Si3", "space_group": "I4mm", "property": "Bader charges", "method": {"name": "r²SCAN, with Bader's analysis of the density", "program": "our DFT code", "known_error": "In our tests on over 100 crystals, our DFT code's and VASP's mean charges of an element differed by 0.01 e in the median, and by about 0.3 e at most, in perchlorates, where our DFT code's match a calculation with all the electrons."}, "notes": ["Sites are numbered by element in the order of the structure's list, and are given only where an element's atoms differ by 0.05 e or more.", "A Bader charge is not an oxidation state: in a salt it's usually smaller, and in an alloy it also counts how the atoms share the space.", "Our own script averages the atoms' charges, and gives any maximum of the density on a bond between two like atoms of a non-metal or metalloid to those atoms.", "Electrons between the atoms, as in an electride, count as an atom's unless the density has a maximum there.", "The values leave out spin–orbit coupling."], "structure": {"cell": {"a": 4.237, "c": 27.371}, "sites": [["Ca", "2a", 0, 0, 0], ["Ca", "2a", 0, 0, 0.2987], ["Au", "2a", 0, 0, 0.1449], ["Au", "2a", 0, 0, 0.7559], ["Al", "4b", 0, 0.5, 0.0936], ["Al", "4b", 0, 0.5, 0.2018], ["Al", "4b", 0, 0.5, 0.3982], ["Si", "2a", 0, 0, 0.4506], ["Si", "2a", 0, 0, 0.5387], ["Si", "2a", 0, 0, 0.8461]], "relaxed_in": "r²SCAN", "starting_structure": "a calculated one, made by putting other elements into a structure from the Materials Project or the Crystallography Open Database and relaxing it with the learned potential PET-OMat"}, "values": {"mean_charges_e": {"Ca": 1.4, "Au": -3.35, "Al": 1.7, "Si": -2.11}, "charges_of_unlike_sites_e": {"Au1": -3.98, "Au2": -2.72, "Al1": 1.75, "Al2": 1.79, "Al3": 1.56, "Si1": -2.12, "Si2": -2.17, "Si3": -2.03}, "mean_basin_volumes_Å3": {"Ca": 14.1, "Au": 36.7, "Al": 8.8, "Si": 30.5}}, "ground_state": {"method": "r²SCAN", "program": "our DFT code", "energy_above_hull_meV_per_atom": 57, "magnetic_order": "none"}, "run_times": {"this_property": ["Our DFT code, r²SCAN single point with Bader charges (13 atoms, 400 k-points): 42 s on 4 vCPUs (AMD EPYC)."]}}